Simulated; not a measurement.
{"material": "amorphous Si₅₀B₂₂Li₁₈Al₁₀ oxide", "nominal_atomic_percent": {"Al": 3.89, "B": 8.56, "Li": 7.0, "O": 61.09, "Si": 19.46}, "how_its_cells_were_made": "The learned potential PET-MAD-S 1.6 cooled 6 melts of about 103 atoms (starting temperature 4100 to 4500 K) at 110 to 120 K/ps, with its pressure corrected to DFT's, to 45% of their starting temperature, and then to 300 K in a few ps. VASP, in r²SCAN+rVV10 without spin, then relaxed each glass's atoms and volume at 0 K. Springs kept the hot anions from pairing. So fast a quench leaves more disorder than a real glass has, and the composition may really crystallise or unmix.", "caution": "Some of these results are doubtful; see the notes after them.", "cell": "Number 3 of 6. One cell's values scatter about the glass's.", "atoms_in_the_cell": {"Al": 4, "B": 8, "Li": 8, "O": 62, "Si": 20}, "structure": {"method": "A learned potential's quench, last relaxed in r²SCAN+rVV10 by our DFT code.", "cubic_cell_side_angstrom": 11.064, "positions_angstrom": {"Al": [[0.82, 10.68, 0.97], [6.2, 5.02, 1.46], [1.45, 8.16, 4.06], [2.13, 0.0, 9.11]], "B": [[10.05, 4.83, 1.22], [5.22, 4.07, 7.06], [0.08, 10.94, 6.97], [8.2, 3.75, 10.85], [5.42, 6.32, 8.05], [1.61, 6.01, 6.15], [9.64, 0.92, 4.09], [6.04, 7.71, 1.85]], "Li": [[4.69, 7.11, 10.82], [3.37, 8.83, 2.24], [9.5, 8.55, 0.51], [6.42, 1.87, 0.9], [5.23, 10.01, 0.18], [5.86, 3.47, 9.22], [5.12, 1.46, 6.15], [8.06, 6.53, 10.85]], "O": [[4.13, 10.86, 5.98], [9.0, 4.94, 0.32], [2.97, 3.83, 10.57], [10.93, 1.22, 3.79], [0.37, 3.26, 10.45], [2.08, 0.73, 4.89], [7.91, 4.01, 9.38], [9.09, 10.85, 3.58], [10.6, 9.67, 1.7], [8.49, 8.1, 10.01], [5.83, 9.64, 7.48], [1.15, 10.07, 10.3], [5.27, 4.67, 5.8], [6.22, 7.99, 3.2], [8.92, 2.5, 11.0], [8.77, 8.36, 3.13], [0.47, 2.38, 6.2], [2.83, 4.56, 2.19], [4.48, 7.07, 8.79], [7.77, 6.67, 5.02], [8.16, 2.4, 7.23], [11.06, 9.07, 4.24], [4.99, 0.62, 0.9], [10.63, 8.72, 8.64], [5.08, 8.37, 1.13], [2.81, 9.26, 4.18], [1.61, 6.85, 5.13], [6.51, 2.59, 4.97], [0.23, 7.77, 11.03], [8.02, 4.87, 6.88], [1.15, 10.93, 7.69], [2.49, 6.13, 7.24], [2.95, 2.03, 1.97], [4.16, 3.1, 4.05], [10.21, 3.85, 7.99], [4.68, 5.4, 0.6], [3.7, 10.48, 8.69], [1.62, 7.69, 2.35], [8.92, 7.23, 7.43], [2.06, 7.95, 9.12], [6.09, 4.58, 3.14], [4.2, 0.2, 3.38], [5.19, 2.8, 7.41], [5.26, 4.98, 8.15], [6.38, 6.92, 7.32], [6.9, 3.73, 0.47], [2.14, 6.15, 0.31], [11.04, 1.1, 0.83], [1.58, 3.17, 3.99], [1.72, 3.48, 8.24], [8.9, 1.86, 4.73], [2.25, 1.48, 9.91], [0.73, 4.96, 6.23], [10.45, 3.61, 1.7], [6.81, 6.69, 1.27], [7.02, 0.44, 6.18], [7.37, 9.13, 5.34], [3.44, 8.56, 6.93], [8.31, 9.71, 7.83], [10.75, 5.95, 1.62], [10.15, 10.96, 6.25], [2.52, 10.58, 1.49]], "Si": [[7.79, 6.43, 6.62], [4.26, 9.9, 7.3], [0.73, 8.58, 9.72], [10.46, 2.51, 0.47], [7.21, 9.98, 6.69], [0.53, 3.68, 7.17], [3.26, 10.74, 4.58], [5.56, 3.81, 4.44], [8.61, 3.79, 7.93], [1.82, 3.0, 9.79], [7.71, 1.85, 5.79], [3.71, 0.6, 1.85], [3.07, 7.41, 7.98], [3.16, 4.93, 0.66], [2.89, 3.21, 3.06], [0.97, 1.89, 4.75], [7.54, 8.03, 4.15], [9.95, 9.51, 3.2], [0.94, 6.86, 1.16], [9.01, 8.43, 8.54]]}}, "density": {"method": "The volume that VASP's r²SCAN+rVV10 gave after the learned potential's quench.", "known_error": "It was 4% from the measured density (root mean square) in 45 oxide glasses and dense films.", "g_per_cm3": 2.21}, "thermal_conductivity": {"method": "Calculated by the harmonic theory of Allen and Feldman, in r²SCAN+rVV10 without spin, by our plane-wave PAW DFT code. That relaxed the cell's atoms again at its volume, to 0.003 eV/Å, and found its force constants by perturbation theory, at 500 eV and Γ. They were interpolated to 4×4×4 wavevectors, with the long-ranged forces of the Born charges. A mode's diffusivity sums its couplings to the others by the heat flux, and we gave that sum's delta function a Gaussian's standard deviation of 1.5 meV, which is four spacings of the lower half of the modes. The modes have Bose–Einstein statistics, and the structure is frozen at every temperature. Anharmonicity, the long free paths of sound waves, any electrons' heat and a film's interfaces are left out.", "known_error": "It usually reads low, and it failed its check on films. For about 55 bulk oxide glasses at room temperature, it gave a median 0.8 of the measured value, and 0.65 to 1.1 for eight in ten. About a quarter of those were measured as diffusivities, which we multiplied by our own heat capacities. For 19 oxide and nitride films the median was 0.8 too, but that range was 0.5 to 1.6, and it predicted the changes between one laboratory's films no better than assuming none. In–Zn and In–Ga–Zn oxides read 0.45 to 0.75, and no oxide of Hf or Zr could be checked. Other temperatures are nearly unchecked, and the cold values can be much lower still, as Si₃N₄'s was at 100 K.", "at_300_k_w_per_m_k": 0.908, "along_x_y_and_z_at_300_k_w_per_m_k": [0.905, 0.905, 0.912], "by_temperature_w_per_m_k": {"100 K": 0.444, "150 K": 0.625, "200 K": 0.752, "250 K": 0.841, "300 K": 0.908, "400 K": 0.997, "500 K": 1.05, "600 K": 1.09}}, "dielectric_response": {"method": "Perturbation theory in r²SCAN+rVV10 by our DFT code, on a shifted 2×2×2 mesh, with the ions' part from the harmonic modes at Γ. One soft mode can dominate that part in a cell.", "known_error": "These weren't themselves checked against measurements. In 356 oxide cells both constants were a median 2% above those of a method in VASP, whose static constant erred by about 25% against measured oxides. That one was 1.6 to 1.8 times too high for five of nine films with much La or Zr, and only 0.4 to 0.6 of the four highest measured constants, those of Nb₂O₅, SrTa₂O₆, LaLuO₃ and a bismuth borate.", "electronic_dielectric_constant": 2.24, "static_dielectric_constant": 4.86, "mean_born_charges_e": {"Al": 2.72, "B": 2.11, "Li": 1.06, "O": -1.61, "Si": 3.19}}, "notes_on_the_results": {"caution": ["In this cell, as last relaxed in r²SCAN+rVV10 by our DFT code, boron has only two neighbours within 2 Å at 1 of 8 sites. The learned potential's fast quench often leaves such atoms, which a real glass needn't have. In r²SCAN+rVV10, cells with them typically have a harmonic mode at 1,800 to 2,100 cm⁻¹, which cells without them lack."]}, "run_times": ["r²SCAN+rVV10 relaxation, perturbation theory with a field and Allen–Feldman sums in our DFT code (102 atoms): 522 s on 16 vCPUs (AMD EPYC)."]}